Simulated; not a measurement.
{"material": "amorphous LaAlO₃", "defect": "Zr in place of La", "method": "These results are calculated by density functional theory, in the hybrid HSE06 unless a key names another functional. The film is modelled by 6 periodic cells, with no surface, which were chosen from 8 for a low energy and a wide gap. First the learned potential PET-MAD-S 1.6 quenched them from the melt at about 60 K/ps, with springs to keep hot anions from pairing. r²SCAN then aged each by keeping whichever of over 100 local disturbances lowered it, and r²SCAN+rVV10 relaxed it to zero stress. Plain r²SCAN then relaxed its atoms once more. Each site is a random La atom of a cell. The film only relaxes about the defect, and isn't melted or annealed with it, so an impurity that was there during growth may be bonded otherwise. Our plane-wave PAW DFT code relaxed each charge at fixed volume and spin, first in r²SCAN (500 eV) from distorted starts and from the neighbouring charges' structures, and then in HSE06 (450 eV) from the best of those, at the k-point (¼, ¼, ¼), with Γ too for the band edges. Spin–orbit coupling and zero-point motion are left out. Charged cells have Kumagai and Oba's correction, and vertical levels that of Gake et al., both in our own code, with the film's dielectric constants from perturbation theory in r²SCAN, at Γ in one to three of its cells.", "known_error": "In our tests, mostly on vacancies, H and main-group guests in oxides and nitrides, a site's thermodynamic level in HSE06 moved by 0.05 eV in VASP at the same structures (root mean square), by 0.2 in a cell four times as large, and by 0.2 with 60% more starts, which moved a mean of six sites by 0.1. Most hardly moved, and a few by 1 eV or more. Those starts moved HSE06's vertical levels by 0.4 eV, and formation energies in both HSE06 and r²SCAN by 0.2, apart from two sites in Si₃N₄. Where we compared them, HSE06's gaps of such cells lay from about 1.5 eV under measured ones (SiO₂ and AlN) to about 1 over (Nb₂O₅), so whether a level near an edge is in a real film's gap isn't settled.", "check_against_measurements": "In HSE06, eleven vertical levels in amorphous oxides were 0.9 eV from measured absorption, photoemission and detrapping energies (root mean square), which misses our bar of 0.6, though an absorption also has the attraction that these leave out. The error in a change was 1.2 eV, against 2.1 for predicting none. HSE06's thermodynamic levels in two silicate glasses failed against redox potentials in melts: under 80% of pairs were in order, and changes were worse than predicting none. A melt compensates each charge and these cells don't, and the errors follow the defect's charge, by about 1 eV for each unit.", "definitions": "A level is the Fermi level at which two relaxed charges are equal in energy, whatever barrier lies between them. A vertical level keeps the atoms of its first charge, and has no attraction between electron and hole. Each method's edges are its own highest filled and lowest empty levels of the same cell with nothing added. They can be tail states, and they and the film's own traps can lie on the miscoordinated atoms that a fast quench leaves. U is the level at which a charge gains an electron less that at which it loses one. It is given only at sites where every carrier is on or beside the defect, and the spin on the Zr changes in both steps with no bond between anions made or broken, so its mean needn't be the difference of the mean levels. A carrier counts as spread if under about half of it lies in a sphere of 15 atoms' volume. So small a cell can't hold a shallow, hydrogen-like state. A state with no unpaired electron is spin-restricted. Each method has its own state of each charge, which is the lowest that it found, except that one with a spread carrier has to be 0.7 eV lower to count, and one with a carrier trapped elsewhere 0.5 eV. Charges that weren't tried can be lower, as the film itself can trap further carriers. A bond is any contact within 0.45 Å of the covalent radii's sum that no third atom bridges at over 80°. Formation energies have the Fermi level at the method's own valence edge, and exchange atoms with ω-Zr and double hcp La. They leave out what the glass itself gained, where undoing the defect shows a gain. If the Zr held all the change, its formal valence would be the charge plus 3. An atom's spin or share is that in its Voronoi cell.", "charges_tried": ["+1", "0", "−1"], "site": "2 of 6", "place_angstrom": [8.25, 9.52, 1.08], "bonds_of_the_La_that_was_there_in_r2scan": "O at 2.21, O at 2.50, O at 2.50, O at 2.51, O at 2.74, O at 2.88 Å", "the_host_cells_atoms_by_number_of_bonds_in_r2scan": {"Al": {"4": 21}, "La": {"6": 4, "7": 9, "8": 5, "9": 3}, "O": {"3": 17, "4": 43, "5": 3}}, "structure_before_relaxing_made_from_the_r2scan_host": {"lattice_angstrom": [[11.411, -0.065, 0.473], [-0.072, 11.292, -0.058], [0.481, -0.054, 11.593]], "positions_angstrom": {"Al1": [11.92, 5.52, 1.99], "Al2": [7.65, 8.76, 8.84], "Al3": [3.62, 9.73, 10.02], "Al4": [2.26, 4.85, 5.57], "Al5": [9.8, 1.09, 1.59], "Al6": [4.79, 3.87, 7.69], "Al7": [2.15, 7.43, 3.64], "Al8": [1.24, 0.4, 2.74], "Al9": [10.94, 6.61, 10.83], "Al10": [7.54, 11.59, 9.66], "Al11": [1.24, 2.41, 1.08], "Al12": [5.51, 10.56, 7.52], "Al13": [8.91, 5.59, 6.35], "Al14": [5.72, 2.47, 2.83], "Al15": [5.04, 7.95, 3.65], "Al16": [11.21, 4.38, 7.81], "Al17": [11.03, 9.11, 3.89], "Al18": [5.98, 10.92, 4.45], "Al19": [9.51, 6.64, 3.52], "Al20": [9.07, 0.08, 4.43], "Al21": [2.03, 7.95, 8.75], "La22": [8.03, 2.12, 7.08], "La23": [11.22, 7.58, 7.05], "La24": [10.89, 3.4, 4.6], "La25": [10.33, 2.48, 10.2], "La26": [11.61, 0.79, 6.89], "La27": [2.59, 9.81, 5.88], "La28": [4.68, 11.22, 0.88], "La29": [6.4, 4.93, 4.74], "La30": [2.49, 4.85, 9.91], "La31": [4.94, 7.1, 7.62], "La32": [2.52, 1.21, 9.29], "La33": [7.91, 5.55, 9.33], "La34": [8.18, 4.66, 1.39], "La35": [7.71, 8.44, 5.52], "La36": [4.89, 7.22, 0.02], "La37": [5.85, 3.12, 10.69], "La38": [0.9, 8.65, 0.45], "La39": [3.65, 1.87, 5.25], "La40": [10.57, 10.08, 9.61], "La41": [3.56, 4.71, 2.23], "O42": [9.11, 0.75, 8.87], "O43": [8.82, 0.12, 2.7], "O44": [9.65, 6.81, 5.29], "O45": [10.56, 2.89, 7.22], "O46": [4.68, 3.48, 3.88], "O47": [9.83, 9.89, 4.88], "O48": [9.22, 5.48, -0.69], "O49": [0.68, 5.33, 6.11], "O50": [7.92, 3.22, 9.22], "O51": [4.08, 0.08, 10.56], "O52": [10.43, 5.29, 2.9], "O53": [11.34, 1.49, 2.53], "O54": [7.36, 6.26, 6.75], "O55": [5.52, 7.23, 5.2], "O56": [8.68, 4.12, 5.49], "O57": [3.75, 9.01, 11.64], "O58": [9.81, 11.26, 0.18], "O59": [1.78, 3.25, 4.93], "O60": [10.53, 8.25, 11.41], "O61": [6.6, 7.56, 9.55], "O62": [9.93, 1.41, 5.13], "O63": [9.84, 5.5, 7.81], "O64": [6.07, 9.25, 0.84], "O65": [1.69, 0.32, 4.42], "O66": [11.75, 6.11, 0.35], "O67": [5.41, 0.83, 3.42], "O68": [0.8, 8.3, 4.4], "O69": [10.1, 8.11, 2.78], "O70": [1.58, 6.9, 2.04], "O71": [3.97, 3.02, 9.0], "O72": [4.21, 9.69, 8.34], "O73": [3.37, 7.13, 9.54], "O74": [4.88, 10.88, 5.86], "O75": [2.4, 1.2, 1.7], "O76": [0.5, 7.11, 8.93], "O77": [2.4, 7.83, 7.04], "O78": [4.92, 2.62, 1.3], "O79": [9.18, 8.35, 8.1], "O80": [8.06, 9.93, 10.06], "O81": [2.54, 0.83, 6.97], "O82": [7.84, 6.34, 3.25], "O83": [6.92, 0.94, 11.19], "O84": [3.41, 8.65, 3.8], "O85": [6.45, 0.52, 8.38], "O86": [5.79, 3.03, 6.52], "O87": [11.96, 4.01, 9.31], "O88": [1.6, 2.62, 10.98], "O89": [6.64, 9.19, 7.42], "O90": [9.86, 2.6, 12.53], "O91": [7.56, -0.02, 5.32], "O92": [5.54, 5.1, 8.67], "O93": [6.94, 5.09, 11.51], "O94": [2.67, 5.9, 4.26], "O95": [6.22, 9.33, 3.75], "O96": [4.9, 6.7, 2.41], "O97": [0.39, 9.89, 7.0], "O98": [1.85, 9.47, 9.71], "O99": [3.58, 5.05, -0.03], "O100": [11.72, 0.84, 9.28], "O101": [1.25, 4.02, 1.84], "O102": [11.96, 10.05, 2.72], "O103": [3.56, 4.73, 6.75], "O104": [7.18, 3.36, 3.02], "Zr105": [8.25, 9.52, 1.08]}}, "gap_in_hse06_ev": 5.29, "gap_in_r2scan_ev": 4.23, "levels": [{"charges": "+1/0", "above_valence_edge_in_hse06_ev": 4.46, "below_conduction_edge_in_hse06_ev": 0.84, "above_valence_edge_in_r2scan_ev": 3.67}, {"charges": "0/−1", "above_valence_edge_in_hse06_ev": 4.85, "below_conduction_edge_in_hse06_ev": 0.44, "above_valence_edge_in_r2scan_ev": 4.05}], "vertical_levels": [{"from_charge": "0", "to_charge": "+1", "above_valence_edge_in_hse06_ev": 2.77, "below_conduction_edge_in_hse06_ev": 2.52}, {"from_charge": "−1", "to_charge": "0", "above_valence_edge_in_hse06_ev": 3.46, "below_conduction_edge_in_hse06_ev": 1.83}], "u_by_charge_in_hse06_ev": {"0": 0.39}, "states_in_hse06": [{"charge": "+1", "unpaired_electrons": 0, "lowest_of_the_charges_tried_at_fermi_levels": "below 4.46 eV", "formation_energy_in_r2scan_ev": -1.45, "correction_included_in_hse06_ev": 0.0, "bonds_of_the_added_Zr": "O at 1.87, O at 2.03, O at 2.17, O at 2.18, O at 2.25, O at 2.53 Å", "other_minima": [{"uncorrected_energy_over_this_in_hse06_ev": 0.12, "unpaired_electrons": 0}], "unpaired_electrons_tried_in_either_method": [0], "starts": {"HSE06": 2, "r²SCAN": 9}, "largest_force_ev_per_angstrom": 0.022, "relaxed_positions_of_atoms_that_moved_over_0.15_angstrom": {"Al3": [3.72, 9.71, 10.21], "Al4": [2.38, 5.1, 5.64], "Al5": [9.81, 1.29, 1.56], "Al7": [2.09, 7.59, 3.66], "Al8": [1.13, 0.48, 2.82], "Al10": [7.73, 11.7, 9.15], "Al14": [5.85, 2.26, 2.8], "Al18": [5.82, 10.87, 4.55], "Al20": [8.9, 0.15, 4.25], "Al21": [2.15, 7.86, 8.84], "La22": [7.98, 2.24, 6.76], "La25": [10.18, 2.43, 10.12], "La26": [11.36, 0.67, 7.0], "La28": [4.1, 10.86, 1.43], "La30": [2.44, 4.69, 9.95], "La35": [7.6, 8.41, 5.33], "La36": [4.78, 6.86, -0.12], "La37": [5.93, 3.04, 10.57], "La39": [3.53, 1.97, 5.21], "La40": [10.56, 9.96, 9.83], "La41": [3.35, 4.85, 2.46], "O42": [9.23, 0.72, 8.26], "O43": [8.53, 0.52, 2.54], "O45": [10.83, 2.96, 6.92], "O46": [4.69, 3.39, 3.52], "O47": [9.65, 9.92, 4.56], "O49": [0.81, 5.47, 6.24], "O50": [8.03, 3.3, 8.85], "O51": [3.95, 0.04, 10.89], "O57": [3.86, 8.81, 11.74], "O58": [9.46, 11.52, 0.11], "O59": [2.05, 3.63, 4.69], "O60": [10.88, 8.24, 11.36], "O62": [9.82, 1.41, 5.02], "O64": [6.11, 10.05, 0.82], "O65": [1.48, 0.52, 4.5], "O67": [5.16, 0.83, 3.66], "O68": [0.79, 8.46, 4.5], "O69": [10.46, 7.89, 2.78], "O70": [1.57, 6.78, 2.17], "O72": [4.39, 9.69, 8.59], "O73": [3.45, 6.93, 9.6], "O74": [4.8, 10.71, 5.97], "O75": [2.4, 1.32, 1.92], "O76": [0.66, 6.92, 8.91], "O77": [2.56, 7.94, 7.15], "O78": [5.82, 1.53, 1.19], "O79": [9.26, 8.2, 8.53], "O80": [7.98, 10.16, 9.96], "O83": [7.72, 1.39, 10.64], "O84": [3.35, 8.83, 3.6], "O85": [6.4, 0.64, 8.22], "O86": [5.68, 3.12, 6.35], "O88": [1.78, 2.55, 10.99], "O90": [9.94, 2.79, 12.47], "O91": [7.45, 0.02, 5.21], "O93": [6.97, 4.87, 11.43], "O94": [2.85, 6.24, 4.43], "O95": [6.04, 9.34, 3.73], "O97": [0.33, 9.82, 7.14], "O98": [1.98, 9.36, 9.81], "O99": [3.63, 4.8, 0.09], "O100": [11.67, 0.78, 9.43], "O103": [3.63, 4.9, 6.86], "Zr105": [7.33, 11.45, 0.56]}}, {"charge": "0", "unpaired_electrons": 1, "carriers": "on or beside the defect", "lowest_of_the_charges_tried_at_fermi_levels": "above 4.46 eV and below 4.85 eV", "formation_energy_in_r2scan_ev": 2.22, "bonds_of_the_added_Zr": "O at 1.92, O at 2.10, O at 2.26, O at 2.29, O at 2.29 Å", "atoms_with_most_spin": [{"atom": "Zr105", "spin": 0.59}, {"atom": "La28", "spin": 0.11, "from_the_added_atom_angstrom": 3.3, "bonds": "O at 2.29, O at 2.40, O at 2.47, O at 2.56, O at 2.59, O at 2.65 Å"}], "unpaired_electrons_tried_in_either_method": [1], "starts": {"HSE06": 2, "r²SCAN": 15}, "largest_force_ev_per_angstrom": 0.014, "relaxed_positions_of_atoms_that_moved_over_0.15_angstrom": {"Al5": [9.78, 1.25, 1.55], "Al8": [1.09, 0.41, 2.81], "Al10": [7.66, 11.71, 9.34], "Al20": [8.95, 0.08, 4.26], "La22": [8.02, 2.16, 6.87], "La26": [11.42, 0.68, 6.99], "La28": [4.26, 11.19, 1.13], "La35": [7.63, 8.36, 5.33], "La40": [10.62, 9.98, 9.76], "O42": [9.2, 0.72, 8.47], "O43": [8.65, 0.28, 2.51], "O45": [10.68, 2.91, 7.0], "O47": [9.64, 9.82, 4.63], "O49": [0.79, 5.39, 6.23], "O52": [10.42, 5.14, 2.98], "O58": [9.61, 11.54, 0.04], "O59": [1.88, 3.38, 4.88], "O60": [10.88, 8.25, 11.35], "O64": [6.05, 9.63, 0.78], "O65": [1.52, 0.39, 4.49], "O67": [5.22, 0.85, 3.5], "O69": [10.43, 7.84, 2.77], "O72": [4.36, 9.66, 8.45], "O75": [2.33, 1.18, 1.84], "O76": [0.68, 6.9, 8.93], "O78": [4.89, 2.39, 1.19], "O79": [9.29, 8.22, 8.42], "O80": [8.02, 10.08, 9.96], "O83": [7.42, 1.07, 11.0], "O87": [11.93, 3.86, 9.31], "O88": [1.77, 2.62, 11.03], "O90": [9.91, 2.78, 12.51], "O91": [7.48, 0.07, 5.19], "O94": [2.77, 6.01, 4.33], "O104": [7.08, 3.4, 2.89], "Zr105": [7.53, 10.83, 0.56]}}, {"charge": "−1", "unpaired_electrons": 0, "carriers": "on or beside the defect", "lowest_of_the_charges_tried_at_fermi_levels": "above 4.85 eV", "formation_energy_in_r2scan_ev": 6.28, "correction_included_in_hse06_ev": 0.18, "bonds_of_the_added_Zr": "O at 1.89, O at 2.08, O at 2.23, O at 2.30, O at 2.55 Å", "other_minima": [{"uncorrected_energy_over_this_in_hse06_ev": 0.26, "unpaired_electrons": 2, "carriers": "some trapped elsewhere in the film"}], "unpaired_electrons_tried_in_either_method": [0, 2], "starts": {"HSE06": 2, "r²SCAN": 18}, "largest_force_ev_per_angstrom": 0.026, "relaxed_positions_of_atoms_that_moved_over_0.15_angstrom": {"Al5": [9.82, 1.32, 1.56], "Al8": [1.06, 0.43, 2.84], "Al10": [7.66, 11.72, 9.3], "Al14": [5.72, 2.28, 2.59], "Al18": [5.8, 10.91, 4.46], "Al20": [8.93, 0.1, 4.28], "La22": [8.02, 2.2, 6.85], "La25": [10.17, 2.44, 10.17], "La26": [11.4, 0.69, 7.02], "La28": [4.15, 11.1, 1.29], "La35": [7.6, 8.35, 5.3], "La36": [4.83, 7.08, -0.1], "La40": [10.54, 10.01, 9.81], "O42": [9.2, 0.72, 8.43], "O43": [8.71, 0.34, 2.54], "O45": [10.71, 2.94, 6.97], "O47": [9.62, 9.84, 4.64], "O49": [0.8, 5.42, 6.25], "O50": [8.09, 3.26, 8.97], "O51": [4.01, 0.12, 10.73], "O52": [10.44, 5.17, 2.99], "O58": [9.56, 11.63, 0.05], "O59": [1.9, 3.41, 4.85], "O60": [10.89, 8.28, 11.36], "O64": [6.07, 9.85, 0.81], "O65": [1.44, 0.39, 4.52], "O67": [4.99, 0.82, 3.59], "O69": [10.42, 7.87, 2.78], "O72": [4.41, 9.66, 8.52], "O75": [2.29, 1.2, 1.88], "O76": [0.68, 6.93, 8.93], "O77": [2.5, 7.94, 7.09], "O78": [4.63, 2.65, 1.24], "O79": [9.28, 8.21, 8.48], "O80": [7.98, 10.11, 9.94], "O83": [7.51, 1.26, 10.88], "O85": [6.42, 0.62, 8.23], "O88": [1.76, 2.62, 11.03], "O89": [6.78, 9.2, 7.36], "O90": [9.94, 2.84, 12.52], "O91": [7.42, 0.08, 5.15], "O94": [2.78, 6.03, 4.33], "O95": [6.04, 9.33, 3.75], "O97": [0.3, 9.83, 7.11], "O104": [7.05, 3.44, 2.81], "Zr105": [7.4, 11.18, 0.69]}}]}